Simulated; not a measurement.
{"formula": "Ca4Ag5Si3", "space_group": "Cm", "property": "electric field gradients and quadrupole couplings", "method": {"name": "r²SCAN", "program": "dft", "known_error": "In our tests on 74 crystals, 83 quadrupole couplings of various elements lay typically 10% from the measured ones, and within 25% four times in five, though small ones can be far off."}, "notes": ["The gradients are for atoms at rest. Vzz is the tensor's principal value of largest size. A coupling is the size of eQVzz/h, for the isotope's tabulated quadrupole moment Q (Stone, IAEA, INDC(NDS)-0833, 2021). A site's number counts its element's sites in the structure's order."], "caution": "Some of these results are doubtful; see the notes after them.", "values": {"sites": {"Ca1": {"Vzz_1e21_V_per_m2": 0.98, "asymmetry": 0.28, "Vzz_axis": "towards a neighbouring Si", "isotope": "43Ca", "quadrupole_coupling_size_MHz": 0.963, "highest_NQR_line_MHz": 0.205}, "Ca2": {"Vzz_1e21_V_per_m2": -0.4, "asymmetry": 0.92, "Vzz_axis": "at 47° to its shortest bond (to Ag)", "isotope": "43Ca", "quadrupole_coupling_size_MHz": 0.39, "highest_NQR_line_MHz": 0.076}, "Ca3": {"Vzz_1e21_V_per_m2": 0.8, "asymmetry": 0.5, "Vzz_axis": "at 59° to its shortest bond (to Si)", "isotope": "43Ca", "quadrupole_coupling_size_MHz": 0.787, "highest_NQR_line_MHz": 0.164}, "Ca4": {"Vzz_1e21_V_per_m2": -0.71, "asymmetry": 0.1, "Vzz_axis": "at 13° to its shortest bond (to Ag)", "isotope": "43Ca", "quadrupole_coupling_size_MHz": 0.701, "highest_NQR_line_MHz": 0.15}, "Ag1": {"Vzz_1e21_V_per_m2": 18.0, "asymmetry": 0.15}, "Ag2": {"Vzz_1e21_V_per_m2": 15.9, "asymmetry": 0.08}, "Ag3": {"Vzz_1e21_V_per_m2": -5.99, "asymmetry": 0.89}, "Ag4": {"Vzz_1e21_V_per_m2": -11.9, "asymmetry": 0.7}, "Ag5": {"Vzz_1e21_V_per_m2": -12.7, "asymmetry": 0.64}, "Si1": {"Vzz_1e21_V_per_m2": 1.27, "asymmetry": 0.07}, "Si2": {"Vzz_1e21_V_per_m2": 2.02, "asymmetry": 0.34}, "Si3": {"Vzz_1e21_V_per_m2": 2.04, "asymmetry": 0.24}}}, "structure": {"cell": {"a": 10.593, "b": 4.544, "c": 10.604, "beta": 94.51}, "sites": [["Ca", "2a", 0, 0, 0], ["Ca", "2a", 0.2034, 0, 0.2937], ["Ca", "2a", 0.4969, 0, 0.5064], ["Ca", "2a", 0.6997, 0, 0.7977], ["Ag", "2a", 0.1966, 0, 0.5885], ["Ag", "2a", 0.4098, 0, 0.7984], ["Ag", "2a", 0.4829, 0, 0.1914], ["Ag", "2a", 0.7225, 0, 0.0879], ["Ag", "2a", 0.9067, 0, 0.3135], ["Si", "2a", 0.2926, 0, 0.0051], ["Si", "2a", 0.799, 0, 0.5271], ["Si", "2a", 0.9771, 0, 0.698]], "relaxed_in": "r²SCAN", "starting_structure": "a guess, made by putting other elements into another crystal's structure, and relaxing or resizing it with learned potentials"}, "ground_state": {"method": "r²SCAN", "program": "dft", "energy_above_hull_meV_per_atom": 8, "magnetic_order": "none"}, "notes_on_the_results": {"notes": ["At Ag1, Ag2, Ag3, Ag4, Ag5, Si1, Si2 and Si3, a coarser mesh of k-points may change the gradient by up to a quarter, or by 0.04 × 10²¹ V/m² where it is small.", "Where the asymmetry is near 1, Vzz's sign and axis say little."]}, "run_times": {"this_property": ["r²SCAN single point with electric field gradients, 2 runs (12 atoms): 20 s (384 k-points) and 34 s (800 k-points) on 16 vCPUs (AMD EPYC)."]}}